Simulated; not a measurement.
{"formula": "Ag4TeSe5", "space_group": "I4/m", "property": "surface energy and work function", "of": {"face": "(0 0 1)", "termination": "Ag4TeSe5, with Ag4TeSe5 at 2.78 Å beneath it as cut"}, "method": {"name": "r²SCAN on a slab", "program": "dft", "known_error": "In our r²SCAN tests, work functions were 0.2 eV too low on average and up to 0.7 (37 faces of 16 crystals), and five elements' mean surface energies within 21% of measurement; compounds' are untested."}, "notes": ["The surface stress is rough: in our test on one face of a metal, it went from 0.8 to 1.9 N/m with the mesh and the thickness.", "The cut breaks 10.2 Ag–Se (2.78 Å) and 2.5 Te–Se (2.78 Å) bonds per nm², for the two new faces together.", "The slab is bare and stoichiometric. A learned potential (PET-OMat) chose its cut and starting positions, from which r²SCAN relaxed it. A reconstruction may have been missed, and no other thickness was tried.", "The values leave out spin–orbit coupling."], "caution": "Some of these results are doubtful; see the notes after them.", "structure": {"cell": {"a": 8.874, "c": 5.556}, "sites": [["Ag", "8h", 0.2031, 0.3951, 0], ["Te", "2a", 0, 0, 0], ["Se", "2b", 0, 0, 0.5], ["Se", "8h", 0.0896, 0.699, 0]], "relaxed_in": "r²SCAN", "starting_structure": "a calculated one from the Alexandria database", "slab": {"atoms": 40, "thickness_A": 11.1, "surface_cell": {"a": 8.87, "b": 8.87, "gamma": 90.0}}}, "values": {"surface_energy_J_per_m2": 0.33, "work_function_eV": 4.86, "tensile_surface_stress_averaged_over_directions_N_per_m": 0.8, "outer_atoms_move_out_from_slab_middle_A": {"Ag": -0.16, "Te": 0.26, "Se": {"least": -0.23, "greatest": -0.05}}}, "ground_state": {"method": "r²SCAN", "program": "dft", "energy_above_hull_meV_per_atom": 17, "magnetic_order": "none"}, "notes_on_the_results": {"notes": ["The atoms of so soft a crystal can stay where the learned potential left them, with forces under the limit, so the outer atoms' moves are unsure."]}, "run_times": {"this_property": ["The learned potential PET-OMat, first guess at the structure, which DFT may not use (10 atoms): 13 s on 4 vCPUs (AMD EPYC).", "The learned potential PET-OMat, screening and relaxations of candidate slabs, 3 runs (at most 112 atoms): from 78 s (1 face) to 9.8 min (14 faces) on 16 vCPUs, summing to 13 min.", "r²SCAN relaxation in a fixed cell, 4 runs (cell with vacuum): from 33 s (20 atoms, 49 k-points, 6 steps) to 9.9 min (60 atoms, 18 k-points, 20 steps) on 16 vCPUs (AMD EPYC), summing to 14 min.", "r²SCAN single point, 8 runs: from 31 s (20 atoms, 100 k-points, cell with vacuum) to 2.2 min (60 atoms, 32 k-points, cell with vacuum) on 16 vCPUs (AMD EPYC), summing to 8.9 min.", "Together these used 9.7 vCPU-hours.", "These runs were for 4 cuts of its faces together."]}}